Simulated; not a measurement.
{"formula": "Ba2AgZn4Si3", "space_group": "P-4m2", "property": "plasma frequency and Fermi velocity", "method": {"name": "r²SCAN", "program": "The DFT code and BoltzTraP2 26.3.1", "known_error": "In our tests on 28 metals, its plasma frequencies missed the measured ones by 13% in the median and were mostly too high, most of all in the magnets Fe and FeSn, at 1.7 and 2.6 times the measured."}, "notes": ["BoltzTraP2 interpolated the bands from 1560 irreducible k-points. The sums over the Fermi surface are at 300 K, without spin–orbit coupling. The plasma frequency is Drude's, unscreened. All electrons are taken to have one mean free path λ, which isn't calculated. Correlations that make electrons heavier are left out."], "structure": {"cell": {"a": 4.48, "c": 10.463}, "sites": [["Ba", "2g", 0, 0.5, 0.2553], ["Ag", "1a", 0, 0, 0], ["Zn", "1c", 0.5, 0.5, 0.5], ["Zn", "1d", 0, 0, 0.5], ["Zn", "2g", 0, 0.5, 0.8716], ["Si", "1b", 0.5, 0.5, 0], ["Si", "2g", 0, 0.5, 0.6284]], "relaxed_in": "r²SCAN", "starting_structure": "a calculated one from the Alexandria database"}, "values": {"plasma_frequency_eV": 3.04, "rms_fermi_velocity_1e5_m_per_s": 4.54, "resistivity_times_mean_free_path_1e-16_ohm_m2": 32.8, "lowest_plasma_frequency_eV": 2.47, "highest_plasma_frequency_eV": 3.29, "resistivity_times_mean_free_path_along_best_axis_1e-16_ohm_m2": 29.3, "resistivity_times_mean_free_path_along_worst_axis_1e-16_ohm_m2": 43.0}, "ground_state": {"method": "r²SCAN", "program": "dft", "energy_above_hull_meV_per_atom": 61, "magnetic_order": "none"}, "notes_on_the_results": {"notes": ["The plasma frequency is 3.29 eV in the ab plane and 2.47 along c, with a root mean square of 3.04. On their own k-mesh, these sums have 0.36 states per eV and atom at the Fermi level.", "The resistivity times λ is 29.3 × 10⁻¹⁶ Ω m² in the ab plane and 43.0 along c, with a harmonic mean of 32.8."]}, "run_times": {"this_property": ["r²SCAN single point with band energies (10 atoms, 216 k-points, bands at 50 k-points): 11 s on 4 vCPUs (AMD EPYC).", "r²SCAN single point with band energies, 8 runs (10 atoms, 216 k-points): from 11 s (bands at 252 k-points) to 54 s (bands at 1,560 k-points) on 16 vCPUs (AMD EPYC), summing to 3.5 min.", "BoltzTraP2, band interpolation and Boltzmann transport, 5 runs (10 atoms): from 4 s (4 bands, 50 irreducible k-points) to 17 s (5 bands, 1,560 irreducible k-points) on 4 vCPUs (Intel Xeon), summing to 38 s.", "Together these used 59 vCPU-minutes."]}}